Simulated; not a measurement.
{"formula": "La2AlCrS6", "space_group": "P2_1/c", "property": "relaxed structure and formation energy", "method": {"name": "r²SCAN", "program": "dft", "known_error": "On compounds other than oxides and halides in our tests, it missed measured formation enthalpies by 0.06 eV per atom and volumes by 1.6% on average. Its competing phases and elements may have used one too. Put on one zero, their energies agreed within 0.13 meV per atom in nine of ten, but about one magnetic run in fifty ended in another state."}, "notes": ["A learned potential took the relaxation's first steps, and DFT finished it. No distortion of lower symmetry was looked for, except any that an order of spins or orbitals brings, so the crystal may be unstable against one.", "The hull is built from a list of measured and predicted phases of these elements, in the same method. Most of those were relaxed by a learned potential and then loosely by DFT, which in a few left the potential's cell as it was.", "In our tests the cohesive energies of 22 transition metals missed by 0.4 eV per atom on average, and a compound carries its elements' errors in proportion.", "A label such as S1 counts that element's sites, in the structure's order.", "Our list of phases has no other structure of this formula, so none was compared.", "r²SCAN can choose the wrong magnetic order, or give one to a crystal that really has none."], "caution": "Some of these results are doubtful; see the notes after them.", "structure": {"cell": {"a": 6.442, "b": 6.902, "c": 11.28, "beta": 124.65}, "sites": [["La", "4e", 0.2783, 0.0907, 0.749], ["Al", "2a", 0, 0, 0], ["Cr", "2d", 0.5, 0, 0.5], ["S", "4e", 0.1532, 0.0107, 0.2489], ["S", "4e", 0.2369, 0.6937, 0.046], ["S", "4e", 0.3563, 0.1927, 0.046]], "relaxed_in": "r²SCAN", "before_relaxation": {"source": "a calculated one from the Alexandria database", "space_group": "P2_1/c", "cell": {"a": 6.432, "b": 6.918, "c": 11.256, "beta": 124.57}, "sites": [["La", "4e", 0.2805, 0.0942, 0.7488], ["Al", "2a", 0, 0, 0], ["Cr", "2d", 0.5, 0, 0.5], ["S", "4e", 0.1521, 0.0097, 0.2495], ["S", "4e", 0.2364, 0.6923, 0.0462], ["S", "4e", 0.3589, 0.192, 0.0463]]}}, "values": {"formation_energy_eV_per_atom": -1.816, "energy_above_hull_meV_per_atom": 51, "cohesive_energy_eV_per_atom": 5.08, "band_gap_eV": 1.23, "gap_is_direct": true, "least_direct_gap_eV": 1.23, "density_g_per_cm3": 4.42, "volume_Å3_per_atom": 20.63, "magnetic_order": "ferromagnetic", "kind_of_order_is_decided_in_this_method": true, "net_moment_μB_per_formula_unit": 3.0, "dimensions_of_bonding": 3, "is_polar": false, "nearest_neighbours_Å": {"Al–S": 2.39, "Cr–S": 2.41, "La–S": 2.87}, "neighbours": {"La": "8 S at 2.87 to 3.17 Å [1 more S at 3.71 Å]", "Al": "6 S (2 at 2.39, 2 at 2.44 and 2 at 2.48 Å) [AlS₆ octahedron]", "Cr": "6 S (2 at 2.41, 2 at 2.44 and 2 at 2.48 Å) [CrS₆ octahedron]", "S1": "1 Al at 2.39 Å, 1 Cr at 2.41 Å (Al–S–Cr 150°) and 2 La at 2.87 and 2.88 Å", "S2": "1 Cr at 2.44 Å, 1 Al at 2.48 Å (Cr–S–Al 147°) and 3 La (1 at 2.91, 1 at 3.02 and 1 at 3.17 Å)", "S3": "1 Al at 2.44 Å, 1 Cr at 2.48 Å (Al–S–Cr 147°) and 3 La (1 at 2.92, 1 at 3.01 and 1 at 3.17 Å)"}, "shortest_distances_of_other_pairs_Å": {"La–Al": 3.66, "La–Cr": 3.67}, "lowest_mixture_of_other_formulas": [{"formula": "La9Al5S21", "space_group": "R3", "share_of_atoms": 0.7, "formation_energy_eV_per_atom": -2.112, "structure_is_from": "the Materials Project"}, {"formula": "Cr2S3", "space_group": "R-3", "share_of_atoms": 0.2, "formation_energy_eV_per_atom": -1.044, "structure_is_from": "the Materials Project"}, {"formula": "LaCrS3", "space_group": "Pnma", "share_of_atoms": 0.1, "formation_energy_eV_per_atom": -1.802, "structure_is_from": "the Materials Project"}], "energy_above_that_mixture_meV_per_atom": 51}, "notes_on_the_results": {"notes": ["Through its 8 S, La shares faces with 1 Al and 1 Cr, edges with 4 La, 2 Al and 2 Cr, and corners with 6 La, 1 Al and 1 Cr. Through its 6 S, Al shares faces with 2 La, edges with 4 La, and corners with 2 La and 6 Cr. Through its 6 S, Cr shares faces with 2 La, edges with 4 La, and corners with 2 La and 6 Al.", "The formation energy is relative to double hcp La, fcc Al, antiferromagnetic bcc Cr and orthorhombic S₈.", "The band gap is direct, at Γ. Both edges of the gap belong to the majority spin.", "Without a U, the gap in r²SCAN of a compound with moments on an open d shell can be several times too narrow."]}, "run_times": {"relaxation_and_ground_state": ["The learned potential PET-OMat, first guess at the structure, which DFT may not use (20 atoms): 17 s on 4 vCPUs (AMD EPYC).", "r²SCAN single point, 5 runs (20 atoms, 24 k-points): from 13 s (light settings) to 25 s (spin-polarised) on 4 vCPUs (AMD EPYC), summing to 97 s.", "r²SCAN single point, 13 runs (spin-polarised): from 9 s (20 atoms, 24 k-points, light settings) to 99 s (80 atoms, 32 k-points) on 16 vCPUs (AMD EPYC), summing to 6.5 min.", "r²SCAN relaxation (20 atoms, 24 k-points, spin-polarised, 6 steps): 18 s on 16 vCPUs (AMD EPYC).", "r²SCAN single point with band energies, 2 runs (20 atoms, 128 k-points, spin-polarised): 24 s (bands at 5 k-points) and 58 s (bands at 78 k-points) on 16 vCPUs (AMD EPYC).", "Together these used 2.3 vCPU-hours."]}}